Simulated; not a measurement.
{"formula": "Ba2GaTaO6", "space_group": "Fm-3m", "property": "Seebeck coefficient against doping and temperature", "of": {"carriers": "holes"}, "method": {"name": "Boltzmann equation at a constant relaxation time, on r²SCAN's bands with spin–orbit coupling", "program": "The DFT code and BoltzTraP2 26.3.1", "known_error": "In our only tests with gaps over 1 eV in r²SCAN, on three oxides and TiCoSb, whose gaps reach 2.2 eV, it fell short of all 14 measured coefficients, typically by a third."}, "notes": ["BoltzTraP2 interpolated the bands from 54 k-points that symmetry leaves distinct, and misses further points near the edges by about 1 meV.", "Each mass is that of one parabolic band with as many holes and the same conductivity or Seebeck coefficient.", "While one sign of carrier conducts, the coefficient depends on how the relaxation time changes with energy, and not on its length. The second set of values has scattering in proportion to the density of states, which in doped crystals missed measurements by more, nearly always falling short, and sometimes had the wrong sign.", "Doping only moves the Fermi level in the static crystal's bands, which is crude at 10²¹ per cm³. Phonon drag and polarons are left out, and whether the crystal can be so doped or so heated isn't calculated.", "The remaining notes are on the crystal's structure and ground state.", "In a wide-gap oxide of Ti, V, Nb, Ta, Mo or W, the gap in r²SCAN is typically 0 to 15% below the measured edge of absorption, by our tests.", "With spin–orbit coupling a gap in r²SCAN is usually too narrow, so it needn't be nearer the real one than the gap without."], "caution": "Some of these results are doubtful; see the notes after them.", "structure": {"cell": {"a": 8.062}, "sites": [["Ba", "8c", 0.25, 0.25, 0.25], ["Ga", "4a", 0, 0, 0], ["Ta", "4b", 0.5, 0.5, 0.5], ["O", "24e", 0.2518, 0, 0]], "relaxed_in": "r²SCAN", "starting_structure": "a calculated one from the Alexandria database"}, "values": {"net_doping_per_cm3": [1e+18, 1e+19, 1e+20, 1e+21], "seebeck_coefficient_microvolt_per_K": {"300 K": [745, 547, 351, 165], "600 K": [818, 620, 421, 225], "900 K": [857, 658, 460, 263]}, "seebeck_coefficient_with_scattering_by_density_of_states_microvolt_per_K": {"300 K": [681, 483, 291, 136], "600 K": [782, 583, 386, 196], "900 K": [823, 625, 427, 231]}, "conductivity_over_relaxation_time_1e18_per_ohm_m_s": {"300 K": [0.014, 0.14, 1.4, 13], "600 K": [0.013, 0.13, 1.3, 12], "900 K": [0.011, 0.11, 1.1, 11]}, "fermi_level_below_the_valence_band_top_eV": {"300 K": [-0.15, -0.09, -0.03, 0.04], "600 K": [-0.37, -0.25, -0.13, 0.0], "900 K": [-0.6, -0.42, -0.24, -0.05]}, "conductivity_mass_in_electron_masses": {"300 K": [2.1, 2.1, 2.1, 2.1], "600 K": [2.2, 2.2, 2.2, 2.3], "900 K": [2.5, 2.5, 2.5, 2.6]}, "seebeck_mass_in_electron_masses": {"300 K": [7.0, 7.0, 7.1, 7.0], "600 K": [6.2, 6.2, 6.2, 5.9], "900 K": [5.5, 5.6, 5.5, 5.4]}, "highest_power_factor_over_relaxation_time_1e10_W_per_m_K2_s": {"300 K": 36, "600 K": 62, "900 K": 75}, "doping_at_that_power_factor_per_cm3": {"300 K": 1e+21, "600 K": 1e+21, "900 K": 1e+21}, "seebeck_coefficient_at_that_power_factor_microvolt_per_K": {"300 K": 165, "600 K": 225, "900 K": 263}, "gap_of_these_bands_eV": 4.35}, "ground_state": {"method": "r²SCAN", "program": "dft", "energy_above_hull_meV_per_atom": 0, "magnetic_order": "none"}, "notes_on_the_results": {"notes": ["The bands have a gap of 4.35 eV, against a gap of 4.46 eV without spin–orbit coupling.", "Within 0.3 eV of their top, the valence bands have maxima at Γ (one valley, shared by 2 bands), at Γ (one valley, 0.02 eV lower) and at Γ (one valley, shared by 2 bands, 0.23 eV lower).", "The highest power factor is sought among the dopings of 10¹⁷ to 10²¹ per cm³ that give the coefficient the carriers' own sign, and leave the Fermi level within 0.5 eV of the gap. At 300, 600 and 900 K it is still rising at one of those limits."]}, "run_times": {"this_property": ["r²SCAN+SOC single point with band energies (10 atoms, 4×4×4 k-mesh, bands at 20 k-points): 17 s on 4 vCPUs (Intel Xeon).", "r²SCAN+SOC single point with band energies (10 atoms, 4×4×4 k-mesh, bands at 54 k-points): 13 s on 16 vCPUs (Intel Xeon).", "BoltzTraP2, band interpolation and Boltzmann transport (10 atoms, 12 bands, 54 irreducible k-points): 7 s on 4 vCPUs (AMD EPYC).", "BoltzTraP2, band interpolation and search for valleys (10 atoms, 12 bands, 54 irreducible k-points): 4 s on 4 vCPUs (AMD EPYC).", "Together these used 5.3 vCPU-minutes."]}}